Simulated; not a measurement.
{"formula": "C16H14IN5", "space_group": "P2_1", "property": "spin–orbit splittings at the band edges", "method": {"name": "r²SCAN with spin–orbit coupling", "program": "dft", "known_error": "In our tests on 11 semiconductors with no atom heavier than tellurium, r²SCAN's split-off energies were typically 5% under the measured ones (in Carrier and Wei, arXiv:cond-mat/0403409), while its gaps are usually too narrow, and its spin splittings have had only one test against measurement (Sakano et al., arXiv:1205.3005)."}, "notes": ["The bands, and so the gap, were made self-consistent with spin–orbit coupling, with no atom moved.", "Coordinates of k are in the reciprocal axes of the conventional cell.", "The remaining notes are on the crystal's structure and ground state.", "In a crystal of molecules, the gap in r²SCAN+rVV10 was typically 35 to 45% narrower than by G₀W₀ in our tests."], "structure": {"cell": {"a": 8.216, "b": 8.382, "c": 11.369, "beta": 102.98}, "sites": [["C", "2a", 0.0166, -0.0002, 0.3965], ["C", "2a", 0.054, 0.0923, 0.2885], ["C", "2a", 0.0571, 0.2267, 0.693], ["C", "2a", 0.107, 0.3674, 0.6459], ["C", "2a", 0.1727, 0.1084, 0.7374], ["C", "2a", 0.2075, 0.4329, 0.1826], ["C", "2a", 0.2103, 0.1982, 0.3211], ["C", "2a", 0.2387, 0.5, 0.078], ["C", "2a", 0.2489, 0.2741, 0.2099], ["C", "2a", 0.2744, 0.3883, 0.644], ["C", "2a", 0.3124, 0.4126, 0], ["C", "2a", 0.3286, 0.9877, 0.4575], ["C", "2a", 0.325, 0.1859, 0.1332], ["C", "2a", 0.3403, 0.13, 0.7358], ["C", "2a", 0.3565, 0.2548, 0.0296], ["C", "2a", 0.3907, 0.2701, 0.6893], ["H", "2a", 0.0328, 0.5822, 0.5456], ["H", "2a", 0.0547, 0.6657, 0.7494], ["H", "2a", 0.0735, 0.7111, 0.3056], ["H", "2a", 0.0704, 0.0071, 0.219], ["H", "2a", 0.1334, -0.0012, 0.7735], ["H", "2a", 0.1535, 0.5029, 0.2441], ["H", "2a", 0.1901, 0.2926, 0.3835], ["H", "2a", 0.3129, 0.4971, 0.6065], ["H", "2a", 0.3362, 0.4651, 0.9184], ["H", "2a", 0.3615, 0.0633, 0.1558], ["H", "2a", 0.4304, 0.0371, 0.7695], ["H", "2a", 0.416, 0.186, 0.9705], ["H", "2a", 0.4671, 0.1498, 0.3909], ["H", "2a", 0.5207, 0.2869, 0.6867], ["N", "2a", 0.1756, 0.9376, 0.4652], ["N", "2a", 0.1943, 0.8193, 0.5484], ["N", "2a", 0.3529, 0.8015, 0.587], ["N", "2a", 0.3519, 0.099, 0.3784], ["N", "2a", 0.4424, 0.9035, 0.5343], ["I", "2a", 0.1767, 0.7413, 0.0389]], "relaxed_in": "r²SCAN+rVV10", "starting_structure": "a measured one from the Crystallography Open Database"}, "values": {"r²SCAN_gap_without_the_coupling_eV": 3.74, "r²SCAN_gap_with_the_coupling_eV": 3.74, "valence_top_at": "zone-boundary point k = (0.5, 0, −0.5)", "conduction_bottom_at": "near k = (0, 0.25, 0)", "valence_spin_splitting_meV": 0, "valence_spin_splitting_coefficient_α_eV_Å": "under 0.05", "conduction_spin_splitting_meV": 5}, "ground_state": {"method": "r²SCAN+rVV10", "program": "dft", "energy_above_hull_meV_per_atom": 271, "magnetic_order": "none"}, "notes_on_the_results": {"notes": ["Without the coupling, neither edge is a threefold level that lies clear of the other bands, so no split-off energy is given.", "Spins at the valence edge: the band's two branches lie within 1 meV of each other. Near the zone-boundary point k = (0.5, 0, −0.5) they have no splitting that is linear in k, or one with a coefficient under 0.05 eV Å. The fit gives about 0.008, which is too small to be resolved here.", "Spins at the conduction edge: the band's two branches lie 4.8 meV apart. The edge lies 0.187 Å⁻¹ from Γ, where time reversal makes them meet, and 18 meV lower than the band there. That is more than the splitting, so the edge has been moved by something else, and no linear coefficient describes it. Close to Γ the band's branches part by 2αk, with α of 0.06 eV Å roughly along [1 0 0], under 0.05 along [0 1 0], and next to nothing at right angles to both, which doesn't count as the edge's.", "The remaining notes are on the crystal's structure and ground state.", "Its volume ends 6% smaller than in the measured structure from which it began. The calculation leaves out thermal and zero-point expansion."]}, "run_times": {"this_property": ["r²SCAN single point, 2 runs (72 atoms): 23 s (12 k-points) and 59 s (60 k-points) on 16 vCPUs (Intel Xeon).", "r²SCAN single point with band energies, 2 runs (72 atoms, 12 k-points): 66 s (bands at 35 k-points) and 86 s (bands at 61 k-points) on 16 vCPUs (Intel Xeon).", "r²SCAN+SOC single point with band energies (72 atoms, 12 k-points, with a search for the band edges over many further k-points): 2.4 min on 16 vCPUs (AMD EPYC).", "Together these used 1.7 vCPU-hours."]}}